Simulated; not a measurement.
{"formula": "Pu5Os3", "space_group": "I4/mcm", "property": "optical response and colour of a metal", "method": {"name": "r²SCAN", "program": "dft", "known_error": "In our tests on 21 metals, its reflectance near 633 nm missed the measured one by 4 percentage points in the median, but by 19 to 28 in copper, TiN and AuAl₂, and in an earlier test by 38 in VN."}, "notes": ["The spectrum is that of independent particles, without local fields or spin–orbit coupling. The free electrons' damping isn't calculated, but taken as 0.1 eV. The transitions between bands are smeared by 0.1 eV, and their lifetimes, which would smooth peaks and dips, are left out.", "A reflectance is a flat surface's at normal incidence, and the colour is that of its mirror reflection in daylight. They and ε are means over polarisations. The film is free-standing and has that mean ε, and the sunlight is AM1.5G. The sphere is far smaller than the wavelength, and a value for a range is a mean over photon energy.", "These are the figures of the magnetic order that is given, and can change much with that order. The plasma energy and colour can be far off if the moments are false. Correlation, which makes the electrons of a narrow f band heavier, is left out, so the real plasma energies are probably lower. r²SCAN misplaces the f levels of Pu, so the transitions from or to them are unreliable.", "The lowest plasmon is taken as the first energy at which ε₁ rises through zero with an ε₂ under 2, or under 5 if that zero is sharp. The strongest peak of energy loss can lie far higher. Over 8 eV ε₁ often grazes zero, so the plasmon can be many eV wide, and another zero could have counted. Its energy hasn't been tested against measurement.", "The remaining notes are on the crystal's structure and ground state.", "A partly filled 5f shell has several states in r²SCAN, and a calculation can end in one that is up to 0.1 eV per atom above the lowest, with another gap and another ranking of the magnetic orders. In our tests, r²SCAN's volumes for metals with moments on plutonium ran from 6% too small to 10% too large.", "The ground state's moments on plutonium are the spins alone, without the orbital moments that spin–orbit coupling brings. The real moments on plutonium, and their order, may be quite different, and in many such metals they vanish.", "DFT can miss strong correlation in the 5f bands of plutonium, so the real states at the Fermi level may be quite different.", "r²SCAN can give a metal moments that are too large, or that the real one lacks, and can choose the wrong order."], "caution": "The crystal's structure or ground state is in some doubt; see the notes after the results.", "structure": {"cell": {"a": 10.802, "c": 6.014}, "sites": [["Pu", "4b", 0, 0.5, 0.25], ["Pu", "16k", 0.0876, 0.2143, 0], ["Os", "4a", 0, 0, 0.25], ["Os", "8h", 0.1546, 0.6546, 0]], "relaxed_in": "r²SCAN", "starting_structure": "a measured one from the Crystallography Open Database"}, "values": {"unscreened_plasma_energy_of_free_electrons_eV": 2.14, "least_unscreened_plasma_energy_over_polarisations_eV": 1.98, "polarisation_of_plasmon_and_onset": "across c", "lowest_plasmon_eV": 14.21, "interband_onset_eV": null, "reflectance_percent": {"450 nm": 56, "550 nm": 58, "633 nm": 59, "650 nm": 60}, "permittivity_at_633_nm": {"ε1": 0.49, "ε2": 29}, "interband_ε2": {"0.5 eV": 109, "0.75 eV": 73, "1 eV": 53, "1.25 eV": 43, "1.5 eV": 36, "2 eV": 28, "3 eV": 22, "5 eV": 11}, "colour_CIELAB": {"L*": 81, "a*": 0, "b*": 2, "C*": 2}, "sunlight_absorbed_by_an_opaque_piece_percent": 38, "daylight_through_a_10_nm_film_percent": 16, "width_of_hyperbolic_range_eV": 0.0, "absorption_of_a_small_sphere_in_water_um2_per_um3": {"400 to 700 nm": 11, "700 to 1350 nm": 3.6}, "mean_interband_ε2_from_800_to_2500_nm": 59}, "ground_state": {"method": "r²SCAN", "program": "dft", "energy_above_hull_meV_per_atom": 16, "magnetic_order": "ferrimagnetic"}, "notes_on_the_results": {"notes": ["The free electrons' plasma energy is 2.14 eV (2.2 across c and 2.0 along c). The plasmon is given for light polarised across c, where the crystal conducts best. That polarisation's ε₁ first rises through zero at 1.47 eV, but with an ε₂ of 36 that is too damped to count as a plasmon. The lowest zero that is sharp, or has little loss, is the plasmon at 14.21 eV.", "For light polarised across c, the ε₂ of the transitions between bands is already over 1 at 0.3 eV, the lowest energy that is looked at, so no onset is given. A clear window, in which it stays under 1 just above the plasmon, is looked for only where the plasmon lies under 5 eV.", "At 633 nm, by axis, ε is 0.85 + 31i across c and −0.21 + 24i along c. Depending on the polarisation, it reflects 60% across c and 57% along c, a contrast of 3 points.", "The absorption of a small sphere of it in water has no strong, clear peak between 0.5 and 5 eV, but rises to 48 μm² per μm³ by 5 eV. The sphere's plasmon needs ε₁ near −3.5 and a small ε₂.", "From 0.64 eV to 1.47 eV, ε₁ is negative for one polarisation and positive for another, and that is the widest of several such stretches. But to count as hyperbolic it has to be larger in size than ε₂ in both, and no such range is 0.05 eV wide. Within that stretch it comes nearest at 0.96 eV, where ε is −4.4 + 60i across c and 6.1 + 48i along c.", "The remaining notes are on the crystal's structure and ground state.", "Its cell's c ends 6% longer than in the measured structure from which it began, which is beyond the usual error."]}, "run_times": {"this_property": ["r²SCAN single point with independent-particle optics (16 atoms, 256 k-points, 249 empty bands, k·p interpolation between the k-points, spin-polarised): 1.9 h on 16 vCPUs (AMD EPYC)."]}}